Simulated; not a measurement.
{"formula": "Ba2SrSi6O12N2", "space_group": "P-3", "property": "quasiparticle band gap", "method": {"name": "G₀W₀ from r²SCAN, without phonons or spin–orbit coupling, but for the values that name the coupling", "program": "dft", "known_error": "In our tests on 11 crystals to which it gave over 7 eV, G₀W₀ from r²SCAN missed the measured band gap by 0.45 eV on average and by up to 0.9, and was too wide in all five oxides and too narrow in three of four fluorides."}, "notes": ["For the gap with spin–orbit coupling, each band edge is moved as the coupling moves it in r²SCAN.", "Excitons absorb light below this gap: by some tens of meV in a covalent semiconductor, by up to several tenths of an eV in an oxide, and by 1 to 4 eV where molecular ions or separate groups, such as NO₂⁻ or VO₄³⁻, hold them.", "The DFT code gives the quasiparticle levels, and our own scripts extrapolate them in plane waves and k-points and interpolate them onto a denser mesh of k-points."], "caution": "Some of these results are doubtful; see the notes after them.", "structure": {"cell": {"a": 7.452, "c": 6.468}, "sites": [["Ba", "2d", "1/3", "2/3", 0.1065], ["Sr", "1a", 0, 0, 0], ["Si", "6g", 0.172, 0.4029, 0.6171], ["O", "6g", 0.0203, 0.324, 0.412], ["O", "6g", 0.0579, 0.3436, 0.8343], ["N", "2d", "1/3", "2/3", 0.5844]], "relaxed_in": "r²SCAN", "starting_structure": "a calculated one from the Open Quantum Materials Database"}, "values": {"band_gap_eV": 7.55, "gap_type": "indirect", "valence_top_at": "A", "conduction_bottom_at": "Γ", "least_direct_gap_eV": 7.78, "least_direct_gap_at": "Γ", "numerical_error_eV": 0.09, "quasiparticle_weight_at_valence_top": 0.81, "quasiparticle_weight_at_conduction_bottom": 0.87, "gap_between_the_same_states_in_r²SCAN_eV": 5.31, "gap_between_the_same_states_with_bare_exchange_eV": 14.2, "band_gap_with_spin_orbit_eV": 7.56, "least_direct_gap_with_spin_orbit_eV": 7.78}, "ground_state": {"method": "r²SCAN", "program": "dft", "energy_above_hull_meV_per_atom": 0, "band_gap_eV": 5.31, "magnetic_order": "none"}, "notes_on_the_results": {"notes": ["Those differ slightly, which adds to the error of any difference between the runs, and can by itself fail a check.", "On 24 k-points, with the screening and the empty bands cut off at 100 eV, G₀W₀'s gap is an unconverged 7.02 eV. Extrapolating the mesh, from 9 and 24 points, changes that by 0.00 eV. Extrapolating the basis, by runs with harder PAW files and cutoffs of up to 260 eV on a coarser mesh, and by a remainder that is fitted to higher cutoffs in small cells, changes it by +0.54 eV. The numerical error is about ±0.09 eV, mostly from the basis.", "Leaving out phonons usually makes so wide a gap wider than the real one, but G₀W₀ itself can fall short here, and the two errors then partly cancel: against measured gaps with the phonons' narrowing removed, G₀W₀ from r²SCAN was 0.3 eV too narrow in MgO and 0.9 in LiF.", "Spin–orbit coupling changes r²SCAN's gap by under 0.02 eV."]}, "run_times": {"this_property": ["G₀W₀@r²SCAN quasiparticle energies with their ground state, 2 runs (23 atoms, 774 bands, 100 eV screening cutoff): 20 s (3 k-points) and 46 s (9 k-points) on 4 vCPUs (Intel Xeon).", "G₀W₀@r²SCAN quasiparticle energies with their ground state (23 atoms, 24 k-points, 774 bands, 100 eV screening cutoff): 40 s on 16 vCPUs (Intel Xeon).", "G₀W₀@r²SCAN quasiparticle energies with their ground state (23 atoms, 3 k-points, 828 bands, 105 eV screening cutoff): 15 min on 4 vCPUs (Intel Xeon).", "G₀W₀@r²SCAN quasiparticle energies with their ground state, 2 runs (23 atoms, 3 k-points): 3.8 min (1,565 bands, 165 eV screening cutoff) and 9.8 min (3,029 bands, 260 eV screening cutoff) on 16 vCPUs (Intel Xeon).", "r²SCAN single point with band energies (23 atoms, 36 k-points, bands at 6 k-points): 22 s on 4 vCPUs (Intel Xeon).", "r²SCAN+SOC single point with band energies (23 atoms, 36 k-points, with a search for the band edges over many further k-points): 20 s on 16 vCPUs (Intel Xeon).", "Together these used 5.0 vCPU-hours."]}}